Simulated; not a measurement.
{"subject": "Segregation of F to the coincidence interface of Ir(111) with TiN(001)", "series": ["Guests at the coincidence interface of Ir(111) with TiN(001), in which the guest changes", "F at the interfaces of Ir (fcc), in which the other material or the faces that meet changes"], "method": "Plane-wave PAW r²SCAN, at a cutoff of 570 eV, with no spin–orbit coupling, zero-point energy or entropy. The periodic cell has 184 sites and one guest for every 1.02 nm² of the interface, 9.8 Å from its images. Its size is fixed, and its second interface, whose atoms are held, is 13.5 Å away across the Ir. The learned potential PET-MAD proposed forms at the interface from 112 starts. r²SCAN relaxed 9 of those forms, mostly the likeliest to be lowest. The perfect crystal, in a cell of 108 sites, was searched likewise. The starts had the guest both on sites and in holes, and an atom that it replaces goes to the perfect crystal. A guest beside a vacancy wasn't tried, and a large one may lie lower there. Nor was it tried on the sites of the TiN or inside that, where it may lie lower. Relaxations ran to 0.015 eV/Å, looser than the program's default, on 4 k-points with a Gaussian smearing of 0.25 eV. Each energy is a single point on 25 k-points, at a smearing of 0.15 eV, with a search for lower electronic states, extrapolated to no smearing. In those the program solves a few k-points and interpolates to the rest, which isn't its default, and the search's trials take a coarser mesh. The other cells' meshes are about as dense. The other methods are such single points on r²SCAN's lowest structures, scaled to their own volume of Ir: PBEsol (510 eV, lengths × 0.9959) and RPBE (510 eV, lengths × 1.011). Neighbours are an element's atoms up to 1.25 times as far as its nearest. A segregation energy is a form's energy less that of the guest's lowest form in the perfect crystal, so a negative one means that the interface binds it. Whether the guest would dissolve or precipitate isn't tested.", "known_errors": "In our tests on 6 cases at interfaces, twice the area moved the lowest segregation energy by 0.04 eV on average (8% of the mean size, and at most 0.11 eV), and the change in the work of separation by 0.07 eV on average (8% of the mean size, and at most 0.18 eV). Harder searches on other potentials found a form over 0.05 eV lower, in the bulk or at the interface, in none of 20 random cases, and on the faces in 4 of 20. None of those tests had a compound wire or SiO2. ", "lab_check": "Too few measurements could be compared to pass or fail our segregation energies at interfaces. Against the only one, a loosely measured enthalpy at Al's interface with Al₂O₃, r²SCAN bound the guest too weakly, by 57% of the measured size.", "clean_interface": {"method": "r²SCAN", "surface_cells_of_wire_and_partner": [16, 11], "angle_between_their_shortest_lattice_vectors_deg": 4.3, "wire_strain_percent": 0, "partner_principal_strains_percent": [3.6, 0.3], "wire_thickness_A": 13.5, "partner_thickness_A": 8.8, "wire_atoms_in_a_full_layer": 16, "wire_atoms_added_at_the_interface": 0, "wires_outer_layers": [{"atoms": 16, "spacing_from_the_partners_first_layer_A": 2.41}], "pairs_across_the_interface": {"Ir-N": {"shortest_A": 2.13, "within_2.54_A": {"pairs_per_nm2": 3.9, "mean_A": 2.17}}, "Ir-Ti": {"shortest_A": 2.52, "within_3.61_A": {"pairs_per_nm2": 42.0, "mean_A": 2.97}}}, "work_of_separation_J_m2": 2.15, "work_of_parting_one_layer_within_the_wire_J_m2": 4.03, "found_by": "learned potentials' searches over translations and the number of the wire's atoms, with the lowest forms relaxed in r²SCAN. The orientation and termination were chosen, and the interface was kept sharp."}, "in_the_perfect_crystal": [{"form": "in place of Ir", "r²SCAN": {"site_without_the_guest": {"neighbours": "12 Ir at a mean 2.72 Å", "Voronoi_volume_A3": 14.2}, "guest_off_that_site_A": 0.55, "guest_to_neighbours_A": {"Ir": [2.35, 2.35, 2.35, 2.79, 2.79, 2.79, 2.79, 2.79, 2.79]}, "guest_Voronoi_volume_A3": 14.2, "largest_move_of_the_host_A": 0.06, "guest_Bader_charge_e": -0.66}}], "at_the_interface": [{"form": "in place of Ir, 0.6 Å from the plane", "such_places_per_nm2": 0.98, "r²SCAN": {"site_without_the_guest": {"neighbours": "1 Ti at a mean 2.57 Å, 9 Ir at a mean 2.71 Å and 3 N at a mean 3.34 Å", "Voronoi_volume_A3": 14.7}, "guest_off_that_site_A": 0.95, "guest_to_neighbours_A": {"Ti": [1.91], "Ir": [2.33, 2.57, 2.79]}, "guest_Voronoi_volume_A3": 15.0, "largest_move_of_the_host_A": 0.25, "guest_Bader_charge_e": -0.73, "segregation_energy_eV": -2.66}}, {"form": "in place of Ir, 0.6 Å from the plane", "such_places_per_nm2": 0.98, "r²SCAN": {"site_without_the_guest": {"neighbours": "1 Ti at a mean 2.52 Å, 9 Ir at a mean 2.72 Å and 4 N at a mean 3.44 Å", "Voronoi_volume_A3": 14.8}, "guest_off_that_site_A": 0.74, "guest_to_neighbours_A": {"Ti": [1.87]}, "guest_Voronoi_volume_A3": 15.0, "largest_move_of_the_host_A": 0.17, "guest_Bader_charge_e": -0.73, "segregation_energy_eV": -2.65}}, {"form": "in place of Ir, 0.5 Å from the plane", "such_places_per_nm2": 0.98, "r²SCAN": {"site_without_the_guest": {"neighbours": "2 Ti at a mean 2.84 Å, 9 Ir at a mean 2.72 Å and 4 N at a mean 3.46 Å", "Voronoi_volume_A3": 14.7}, "guest_off_that_site_A": 0.83, "guest_to_neighbours_A": {"Ti": [1.9, 2.37], "N": [2.45, 2.52]}, "guest_Voronoi_volume_A3": 14.3, "largest_move_of_the_host_A": 0.09, "guest_Bader_charge_e": -0.73, "segregation_energy_eV": -2.61}}, {"form": "in place of Ir, 0.5 Å from the plane", "such_places_per_nm2": 0.98, "r²SCAN": {"site_without_the_guest": {"neighbours": "1 Ti at a mean 2.58 Å, 9 Ir at a mean 2.70 Å and 3 N at a mean 3.32 Å", "Voronoi_volume_A3": 14.7}, "guest_off_that_site_A": 1.1, "guest_to_neighbours_A": {"Ti": [1.91], "Ir": [2.27, 2.4]}, "guest_Voronoi_volume_A3": 15.0, "largest_move_of_the_host_A": 0.32, "guest_Bader_charge_e": -0.72, "segregation_energy_eV": -2.6}}, {"form": "in place of Ir, 0.4 Å from the plane", "such_places_per_nm2": 0.98, "r²SCAN": {"site_without_the_guest": {"neighbours": "2 Ti at a mean 2.80 Å, 9 Ir at a mean 2.71 Å and 3 N at a mean 3.36 Å", "Voronoi_volume_A3": 14.5}, "guest_off_that_site_A": 0.87, "guest_to_neighbours_A": {"Ti": [1.91, 2.21], "N": [2.42, 2.49]}, "guest_Voronoi_volume_A3": 13.9, "largest_move_of_the_host_A": 0.1, "guest_Bader_charge_e": -0.73, "segregation_energy_eV": -2.52}}, {"form": "in place of Ir, 0.4 Å from the plane", "such_places_per_nm2": 0.98, "r²SCAN": {"site_without_the_guest": {"neighbours": "2 Ti at a mean 2.85 Å, 9 Ir at a mean 2.71 Å and 4 N at a mean 3.46 Å", "Voronoi_volume_A3": 14.6}, "guest_off_that_site_A": 0.91, "guest_to_neighbours_A": {"Ti": [1.9, 2.32], "N": [2.47, 2.5], "Ir": [2.57, 2.65, 2.86, 2.99, 3.1, 3.17]}, "guest_Voronoi_volume_A3": 14.1, "largest_move_of_the_host_A": 0.09, "guest_Bader_charge_e": -0.73, "segregation_energy_eV": -2.48}}, {"form": "in place of Ir, 3.7 Å from the plane (the tightest site)", "such_places_per_nm2": 0.98, "r²SCAN": {"site_without_the_guest": {"neighbours": "12 Ir at a mean 2.71 Å", "Voronoi_volume_A3": 14.1}, "guest_off_that_site_A": 1.08, "guest_to_neighbours_A": {"Ir": [2.13, 2.16, 2.17]}, "guest_Voronoi_volume_A3": 14.3, "largest_move_of_the_host_A": 0.25, "guest_Bader_charge_e": -0.66, "segregation_energy_eV": -0.71}}, {"form": "in place of Ir, 3.3 Å from the plane (the roomiest site)", "such_places_per_nm2": 0.98, "r²SCAN": {"site_without_the_guest": {"neighbours": "12 Ir at a mean 2.76 Å", "Voronoi_volume_A3": 14.8}, "guest_off_that_site_A": 0.51, "guest_to_neighbours_A": {"Ir": [2.08]}, "guest_Voronoi_volume_A3": 15.0, "largest_move_of_the_host_A": 0.21, "guest_Bader_charge_e": -0.66, "segregation_energy_eV": -0.49}}], "lowest_form": {"segregation_energy_eV": {"r²SCAN": -2.66, "PBEsol": -2.61, "RPBE": -2.57}, "agreement": "The methods agree on the sign. In r²SCAN, PBEsol and RPBE the interface binds the guest. They span 0.09 eV, or 3% of the largest."}, "cohesion": {"method": "The cell is parted between its two materials by 13 Å of vacuum, with a dipole correction, and relaxed. The change in the work of separation is the guest's energy on the faces less that in its lowest form at the interface (Rice and Wang's measure), so a positive one strengthens it and a negative one embrittles it. This is ideal brittle parting, with no plasticity, and it matters only as far as the guest gathers there. r²SCAN relaxed 4 of the potential's forms on the faces. The two materials stay joined at the cell's second interface.", "lab_check": "This sort missed its lab check, of the sign of a guest's effect on adhesion. With the guest in the lowest form that counted on either face, r²SCAN (in some cases r²SCAN+rVV10) had the right sign in 12 of 13 cases where it lowers a measured adhesion, and in 6 of 11 where it raises one (3 of 11 before we found values on oxides' faces unsound, and stopped counting them). With the guest kept on the wire's face those were 9 of 13 and 9 of 11. Most of the measurements are loose, and a bare face can be far more reactive than a real one.", "with_the_guest_on_the_face_of_the_wire": {"form": "added, 2.0 Å beyond the outermost plane of the face of Ir", "r²SCAN": {"guest_to_neighbours_A": {"Ir": [1.94]}, "largest_move_of_the_host_A": 0.07, "guest_Bader_charge_e": -0.59, "change_in_work_function_eV": 0.35, "segregation_energy_eV": -4.34}, "change_in_work_of_separation_eV_per_guest": {"r²SCAN": -1.68, "PBEsol": -1.87, "RPBE": -1.77}, "at_this_coverage": {"r²SCAN": {"J_m2": -0.26, "percent_of_the_clean_work": -12.2}}, "agreement": "The methods agree on the sign. In r²SCAN, PBEsol and RPBE it lowers the work of this parting, which isn't the easiest. They span 0.19 eV, or 10% of the largest."}, "with_the_guest_on_the_face_of_the_other_material": {"form": "added, 1.9 Å beyond the outermost plane of the face of TiN", "r²SCAN": {"guest_to_neighbours_A": {"Ti": [1.82]}, "largest_move_of_the_host_A": 0.28, "guest_Bader_charge_e": -0.7, "change_in_work_function_eV": 0.66, "segregation_energy_eV": -6.28}, "change_in_work_of_separation_eV_per_guest": {"r²SCAN": -3.62, "PBEsol": -3.56, "RPBE": -3.56}, "at_this_coverage": {"r²SCAN": {"J_m2": -0.57, "percent_of_the_clean_work": -26.3}}, "agreement": "The methods agree on the sign. In r²SCAN, PBEsol and RPBE it lowers the work of separation of the interface. They span 0.06 eV, or 2% of the largest."}}, "structure": {"about": "The lowest form at the interface, relaxed in r²SCAN, in Å, from the guest outwards. The interface is normal to z.", "cell": [[-2.719, 9.418, 0.0], [-10.875, 0.0, 0.0], [0.257, 1.397, 22.301]], "atoms": "F 0.00 0.00 0.00; Ti -0.29 -0.25 1.87; Ir 0.92 -1.98 -0.82; Ir 2.41 0.47 -0.73; N 1.72 -0.62 1.95; N 0.00 1.90 1.96; Ir -1.79 -2.01 -0.72; N -2.48 0.23 1.69; Ti 2.10 1.62 1.57; Ir 0.99 2.85 -0.74; N -0.71 -2.35 1.91; Ir -3.07 0.40 -0.47; Ir -0.41 -1.07 -2.93; Ir 0.96 1.24 -2.90; Ir -1.72 2.84 -0.73; Ti -2.07 2.28 1.69; Ir -1.72 1.24 -2.84; Ti 1.40 -2.90 1.56; Ti -2.84 -1.86 1.70; Ir 2.30 -1.10 -2.95; N -0.38 -0.22 3.89; Ir 3.61 -1.89 -0.70; Ti 3.73 -0.91 1.67; Ir -3.08 -1.10 -2.80; Ir -0.37 -4.27 -0.71; Ti 1.74 -0.65 3.94; Ti 0.37 4.06 1.53; Ti 0.05 1.96 3.92; Ir 3.62 2.78 -0.70; Ti -0.74 -2.40 3.89; Ti -2.52 0.21 3.89; Ir -0.38 3.59 -2.94; Ir 0.97 -3.45 -2.98; N 4.14 1.15 2.00; N 2.08 1.50 4.01; N 2.44 3.65 2.03; Ir -1.75 -3.48 -2.90; Ir 2.30 -4.23 -0.75; Ir 3.70 1.26 -2.91; Ti -1.12 -4.47 1.70; Ir -4.56 -1.93 -0.37; N -2.12 2.35 3.85; Ti -4.66 0.67 1.69; N 1.35 -2.79 3.96; Ir 5.02 0.42 -0.66; N 3.44 -3.26 2.00; N -2.86 -1.93 3.86; Ir 2.33 3.61 -2.92; N -1.71 4.50 1.98; Ir 0.97 -0.31 -5.13; Ir -4.47 2.77 -0.34; Ir -3.18 -4.30 -0.32; Ir -4.42 1.25 -2.76; N -4.23 2.79 1.79; Ir -1.76 -0.30 -5.10; N -4.94 -1.52 1.76; N -3.21 -4.08 1.80; Ir -0.39 2.03 -5.11; N 3.82 -1.07 3.89; Ir -3.11 3.59 -2.90; N 0.36 4.05 4.01; Ti 4.50 3.20 1.71; Ir -0.41 -2.67 -5.13; Ti 4.16 1.06 3.97; Ir 3.69 -3.46 -2.94; Ir 5.06 -1.10 -2.87; Ti 2.46 3.67 3.97; Ir 2.34 2.04 -5.10; Ti -0.40 -0.28 5.98; N -4.60 0.64 3.87; Ti 3.43 -3.18 3.92; Ti -1.73 4.45 3.89; Ir 2.34 -2.67 -5.14; Ir -4.45 -3.44 -2.77; Ir -3.10 2.03 -5.09; Ir 3.71 -0.30 -5.09; N -0.01 1.91 6.06; N 1.71 -0.67 6.10; Ti -4.25 2.81 3.88; Ti -3.24 -4.05 3.88; N -2.51 0.21 6.01; Ir -3.10 -2.67 -5.07; N -0.76 -2.37 6.05; Ir 4.96 -4.28 -0.70; Ti 2.08 1.49 6.17; Ir -4.44 -0.31 -5.05; Ti -2.13 2.31 5.96; Ti 5.48 -3.62 1.72; N 4.55 3.23 3.95; Ti 1.34 -2.82 6.08; Ti -2.85 -1.89 5.99; Ir -1.76 4.38 -5.12; Ti 3.79 -1.09 6.05; Ti 5.90 -1.52 3.89; N -3.84 4.91 3.86; Ir -5.79 3.61 -2.75; Ir -0.40 0.48 -7.33; Ti 0.36 4.07 6.12; N 4.17 1.08 6.13; N 2.46 3.62 6.15; Ti -4.58 0.63 6.00; Ir 0.96 -1.87 -7.32; Ir 5.08 -2.65 -5.07; Ir 2.34 0.48 -7.31; N 5.54 -3.63 3.90; N 3.43 -3.23 6.11; N -1.74 4.48 6.06; Ir -1.74 -1.87 -7.37; N -4.23 2.77 6.00; Ir 0.96 2.82 -7.31; Ir -5.79 2.05 -5.04; N -3.22 -4.06 6.03; N -0.44 -0.24 7.94; Ir -3.10 0.48 -7.37; Ir -4.46 4.39 -5.08; Ir -1.75 2.83 -7.36; Ir 3.71 -5.03 -5.12; Ti 4.55 3.19 6.11; Ir 3.72 -1.87 -7.29; Ti -0.12 1.82 8.20; Ti 1.59 -0.67 8.28; Ir -0.38 -4.22 -7.35; N -2.14 2.32 7.90; Ti -2.48 0.26 8.19; N 1.99 1.38 8.24; N 5.93 -1.50 6.03; Ir 3.73 2.84 -7.25; Ti -0.79 -2.36 8.27; Ti -3.86 4.96 6.00; Ir -4.43 -1.87 -7.29; Ir 2.32 -4.24 -7.32; N 1.32 -2.89 8.18; N -2.84 -1.89 8.13; N 3.83 -1.09 8.04; Ti 5.57 -3.61 6.04; Ir -3.08 -4.23 -7.31; Ir -4.44 2.82 -7.35; N 0.32 3.97 8.19; Ir -5.79 0.49 -7.28; Ti 4.27 0.89 8.24; N -4.57 0.66 8.15; Ti 2.42 3.83 8.27; Ti 3.39 -3.08 8.27; Ti -1.79 4.38 8.19; Ir 6.44 -5.01 -5.04; Ti -4.15 2.82 8.20; Ir -0.36 -1.05 -9.56; Ir 0.98 1.27 -9.54; Ti -3.12 -4.09 8.27; Ir -1.72 1.29 -9.59; Ir 2.35 -1.08 -9.48; Ir 5.09 -4.23 -7.27; N 4.62 3.28 8.22; N -3.83 4.89 7.94; Ir 0.99 -3.42 -9.53; Ir -3.11 -1.10 -9.64; Ir 3.72 1.28 -9.44; Ir -0.39 3.63 -9.57; Ir -1.74 -3.44 -9.56; Ti 6.00 -1.61 8.24; Ir 2.36 3.61 -9.43; N 5.56 -3.64 8.03; Ir 1.33 1.13 10.31; Ir -0.04 -1.22 10.57; Ir -3.08 3.63 -9.57; Ir -4.48 1.26 -9.63; Ir -1.40 1.14 10.55; Ir 3.72 -3.45 -9.44; Ir -2.79 -1.25 10.33; Ir 5.08 -1.07 -9.46; Ir -0.09 3.51 10.27; Ir 1.27 -3.53 10.32; Ir -4.45 -3.42 -9.48; Ir 2.66 -1.23 10.62; Ir -4.15 1.11 10.29; Ir -1.45 -3.56 10.55; Ir -2.80 3.51 10.55; Ir 4.00 1.12 10.70; Ir 2.64 3.48 10.70; Ir -5.82 3.61 -9.53; Ir 4.02 -3.58 10.67; Ir 5.35 -1.23 10.67; Ir -5.58 3.48 10.33; Ir 6.68 -3.58 10.61"}, "run_times": ["relaxations with the learned potential PET-MAD, which propose the guest's sites, 4 runs (108 to 184 atoms): 100 to 768 s each on 16 vCPUs (AMD EPYC, Intel Xeon).", "r²SCAN relaxation, 5 runs (108 to 109 atoms): 135 to 604 s each on 8 vCPUs (AMD EPYC).", "r²SCAN single point, with a search for lower electronic states, in the DFT code, 9 runs (108 to 184 atoms): 302 to 3,645 s each on 16 vCPUs (AMD EPYC, Intel Xeon).", "r²SCAN single point, with a search for lower electronic states, in the DFT code (108 atoms): 50 s on one H100.", "PBEsol stresses of the perfect crystal, for its lattice, in the DFT code (1 atoms): 5 s on 16 vCPUs (AMD EPYC).", "PBEsol single point, with a search for lower electronic states, in the DFT code, 4 runs (108 to 184 atoms): 22 to 41 s each on one H200.", "RPBE stresses of the perfect crystal, for its lattice, in the DFT code (1 atoms): 5 s on 16 vCPUs (AMD EPYC).", "RPBE single point, with a search for lower electronic states, in the DFT code, 3 runs (108 to 184 atoms): 25 to 44 s each on one H200.", "RPBE single point, with a search for lower electronic states, in the DFT code, 4 runs (108 to 185 atoms): 30 to 50 s each on one H100.", "r²SCAN relaxation, 2 runs (184 atoms): 15 to 22 s each on one H200.", "r²SCAN relaxation, 16 runs (184 to 185 atoms): 370 to 1,969 s each on 16 vCPUs (AMD EPYC, AMD EPYC 9755, Intel Xeon, Intel Xeon 6975P-C, Intel Xeon Platinum 8259CL).", "r²SCAN single point, with a search for lower electronic states, in the DFT code, 2 runs (184 atoms): 60 to 91 s each on one H200.", "PBEsol single point, with a search for lower electronic states, in the DFT code (184 atoms): 1,089 s on 16 vCPUs (Intel Xeon).", "RPBE single point, with a search for lower electronic states, in the DFT code (184 atoms): 1,197 s on 16 vCPUs (Intel Xeon 6975P-C).", "r²SCAN single point, with a search for lower electronic states, in the DFT code, 3 runs (184 to 185 atoms): 2,124 to 5,336 s each on 32 vCPUs (AMD EPYC, Intel Xeon).", "PBEsol single point, with a search for lower electronic states, in the DFT code, 3 runs (184 to 185 atoms): 45 to 47 s each on one H100."]}